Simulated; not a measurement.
{"material": "amorphous SiO₂/largely crystalline HfO₂ with an oxide layer of 50% P and 50% W", "family": "dipole layers between amorphous silica and largely crystalline hafnia", "design": {"dopant": "W", "codopant": "P", "share": 50}, "added_cations_1e14_per_cm2": {"P": 3.63, "W": 3.63}, "method": "Learned potentials made this structure. NEP89 quenched the two films, and PET-MAD relaxed them, and then, with every mass set to 25 u, melted the middle of the stack at 5000 K, held it at 3200 K for 4.5 ps, cooled it to 1400 K in 9 ps and then to 100 K, and relaxed it. r²SCAN at 500 eV (PAW, Γ point, dipole correction) then relaxed it for up to 12 steps, towards 0.12 eV/Å. Atoms tagged 0 stayed where the potentials put them, and those tagged 2 moved as one body. The undoped stacks' and crystalline oxides' values were calculated beforehand in the DFT code, with the same PAW files. A threshold shift is the vacuum step of a blank, which is the same stack with a layer of HfO₂, less this stack's. In trials with P alone, no chain of bonds joined the silica to the hafnia in 3 of 16 cells. The shift of such a cell is that of two separate faces with the oxide between them, and not of a bonded gate stack.", "check_against_measurements": "This method missed its check: for six elements, differences between mean shifts were 0.32 V off, where 0.25 was allowed and predicting no change gives 0.44. That supports a large change's direction, and not its size. The other quantities are unchecked. No measured shift was compared for P. No measured shift was compared for W.", "limits": "There is no silicon channel, gate metal or fixed charge, and the layer was put at the interface by hand. The potentials have no explicit long-range electrostatics. PET-MAD's energies favour large dipoles more than r²SCAN's do, so it probably exaggerates differences between layers. The slab's free faces can set its gap. The melt's height is fixed by an assumed volume for each oxide, which the added thickness mostly repeats.", "note": "This is one small glass. Its step scatters from glass to glass by 0.6 to 1.2 V, depending on the layer, so only the mean of many is a prediction. A state's shares are as the DFT code divides it among the atoms, and another division would give other shares.", "zero_of_the_shifts": "The blank only adds HfO₂ to HfO₂, which should shift nothing, yet its vacuum step lies 0.26 ± 0.05 V from that of the stack with no layer, for an unknown cause. So the zero of these shifts is unsure by about that much, and those from the blank were mostly more negative than the measured ones.", "threshold_shift_of_all_cells_V": {"mean": -0.335, "standard_error": 0.097, "cells": 124, "mean_from_the_stack_with_no_layer": -0.058}, "r2SCAN": {"vacuum_step_hafnia_less_silica_eV": -1.19, "slab_gap_eV": 2.537, "highest_filled_state_shares": {"Si": 0.0, "O": 0.96, "Hf": 0.04, "W": 0.0, "P": 0.0}, "lowest_empty_state_shares": {"Si": 0.0, "O": 0.4, "Hf": 0.04, "W": 0.56, "P": 0.01}, "threshold_shift_V": -1.212, "largest_force_left_eV_per_angstrom": 0.114, "dopants": {"P": {"effective_coordination_number": 3.93, "oxygen_bond_angstrom": 1.541, "share_of_its_oxygens_on_Si": 0.25, "share_of_its_oxygens_on_Hf": 0.5}, "W": {"effective_coordination_number": 4.49, "oxygen_bond_angstrom": 1.833, "share_of_its_oxygens_on_Si": 0.05, "share_of_its_oxygens_on_Hf": 0.63}}, "Si_O_Si_bridges": 44, "oxygens_on_one_Si": 8, "O_O_bonds": 0}, "structure_from_the_learned_potentials": {"cell_angstrom": [10.5, 10.5, 30.0], "elements": "Si O O O O O Si Si Si O O Si O O O O Si O Si O O Si Si O O O Si O O Si O O Si Si O Si O Si O O Si Si Si O O O O O Si O O O O O O O O O Si O O O Si O Si O Si O O O Si O Hf Hf Hf O O O O O O O O O O O O Hf Hf Hf O O Hf Hf Hf O Hf Hf O Hf Hf O O O O O Hf O O O Hf Hf O Hf O O O Hf O Hf O O O O O O O O Hf O O O O O O Hf Hf Hf O Hf O O O O O W O O O O O O O O O P O O O O O W P O W O O P O O P W O O", "tags": "111000101110100101011000000101000111100011001001010100101011011010010101222211222112211111121122212121211122111121112212211112222212212122211122111111111111111111111111111111", "positions_angstrom": [[9.346, 6.239, 10.948], [8.962, 5.366, 9.643], [4.254, 8.813, 11.691], [1.648, 9.165, 5.39], [3.771, 7.743, 5.012], [7.476, 1.032, 5.653], [4.456, 2.368, 12.15], [8.667, 5.42, 8.066], [7.831, 5.112, 13.487], [5.846, 2.565, 11.414], [6.323, 4.576, 10.122], [5.131, 8.196, 5.799], [0.458, 6.183, 13.716], [7.151, 5.95, 7.946], [3.136, 3.356, 6.955], [4.394, 5.96, 11.317], [9.757, 3.975, 6.044], [8.809, 5.367, 12.22], [4.71, 3.02, 6.927], [0.48, 0.087, 12.454], [1.848, 4.104, 9.307], [0.182, 9.459, 6.006], [2.316, 7.725, 5.708], [6.136, 0.165, 7.675], [9.752, 8.157, 5.668], [8.655, 4.036, 7.232], [6.038, 0.501, 6.115], [4.227, 0.793, 12.46], [9.465, 2.635, 5.238], [1.972, 3.497, 10.825], [4.958, 1.707, 5.989], [1.26, 6.576, 5.289], [10.224, 6.617, 5.854], [3.623, 7.384, 11.229], [4.346, 3.162, 13.566], [6.068, 2.973, 9.826], [7.355, 9.2, 12.664], [5.891, 5.716, 6.957], [1.317, 1.88, 8.257], [0.708, 3.971, 6.761], [6.379, 0.281, 9.265], [5.985, 5.73, 11.257], [0.189, 0.71, 8.416], [9.818, 6.382, 7.425], [8.911, 7.8, 10.985], [0.458, 9.828, 7.582], [9.933, 0.17, 5.29], [7.107, 1.741, 9.51], [9.016, 1.282, 6.006], [4.892, 0.219, 9.959], [6.062, 6.858, 5.783], [0.019, 0.3, 9.968], [9.345, 1.273, 7.627], [4.539, 5.926, 7.849], [3.385, 7.615, 9.643], [2.402, 7.455, 7.318], [0.43, 6.319, 11.001], [9.585, 5.311, 5.115], [3.933, 10.31, 11.193], [1.808, 4.526, 12.046], [4.741, 8.423, 7.37], [6.515, 7.217, 10.868], [1.27, 6.049, 12.35], [5.104, 2.772, 8.472], [7.474, 8.517, 11.174], [5.697, 9.625, 5.292], [1.774, 3.389, 7.826], [3.448, 2.889, 11.006], [5.662, 4.224, 6.357], [2.414, 7.178, 12.257], [3.788, 7.325, 8.125], [7.244, 9.61, 9.984], [4.365, 4.463, 24.548], [7.865, 9.716, 24.566], [6.115, 1.799, 23.452], [7.865, 0.684, 23.174], [2.539, 7.474, 21.346], [0.905, 10.182, 20.487], [6.116, 8.421, 24.936], [4.366, 3.21, 22.963], [7.868, 8.465, 22.981], [5.918, 6.837, 15.216], [5.792, 7.086, 21.158], [6.113, 5.61, 24.981], [6.112, 0.364, 24.988], [6.223, 1.874, 21.321], [9.016, 4.432, 19.75], [7.254, 10.143, 14.414], [4.274, 8.257, 20.85], [0.113, 5.271, 15.439], [4.064, 7.205, 19.107], [4.365, 0.683, 23.166], [9.548, 3.381, 18.01], [0.902, 1.573, 20.705], [4.364, 9.717, 24.563], [0.864, 0.684, 23.167], [0.865, 4.464, 24.554], [2.462, 3.412, 18.164], [4.367, 8.462, 22.98], [7.829, 3.109, 20.84], [7.863, 4.463, 24.552], [1.942, 1.867, 14.453], [2.615, 0.367, 24.984], [4.664, 0.044, 17.758], [5.07, 2.285, 18.909], [2.522, 9.235, 18.14], [2.616, 7.053, 23.461], [9.611, 3.171, 24.927], [7.228, 10.193, 18.528], [3.816, 7.803, 16.329], [9.304, 6.512, 19.207], [0.74, 8.272, 20.798], [9.618, 8.423, 24.937], [5.585, 5.803, 19.366], [9.79, 6.952, 21.192], [2.743, 1.999, 21.344], [7.865, 5.938, 23.168], [9.614, 1.802, 23.456], [6.384, 1.467, 16.361], [9.616, 7.054, 23.462], [2.617, 5.612, 24.981], [3.934, 10.092, 20.046], [9.51, 1.958, 21.298], [6.074, 5.103, 17.559], [8.442, 1.306, 14.24], [2.616, 3.171, 24.919], [0.86, 3.211, 22.97], [9.616, 0.366, 24.988], [2.615, 1.8, 23.45], [7.864, 3.211, 22.966], [2.105, 4.661, 14.879], [9.615, 5.611, 24.982], [0.866, 5.936, 23.167], [2.859, 5.461, 17.61], [0.865, 8.462, 22.98], [7.348, 6.331, 16.72], [0.865, 9.718, 24.562], [6.116, 7.054, 23.46], [6.114, 3.169, 24.921], [4.526, 2.942, 20.855], [1.114, 7.121, 19.025], [3.557, 2.864, 16.534], [4.366, 5.936, 23.163], [2.615, 8.424, 24.934], [7.612, 3.548, 14.0], [6.267, 1.249, 18.06], [2.377, 0.093, 10.717], [5.502, 9.33, 15.124], [7.4, 6.63, 19.03], [10.029, 3.471, 14.411], [9.451, 8.699, 19.393], [9.24, 5.248, 17.316], [9.93, 0.198, 17.654], [6.394, 5.398, 12.797], [3.576, 4.241, 19.662], [0.957, 0.634, 11.201], [0.991, 2.215, 11.108], [2.59, 1.228, 18.666], [0.803, 3.862, 16.955], [6.178, 8.042, 17.234], [9.046, 7.607, 17.28], [2.433, 7.17, 17.636], [8.733, 2.726, 14.745], [1.17, 6.931, 16.396], [8.784, 9.428, 17.804], [8.626, 2.761, 16.274], [8.216, 9.507, 15.923], [3.386, 10.407, 18.623], [0.708, 2.863, 19.192], [6.131, 4.326, 20.64], [5.304, 8.038, 15.959], [2.989, 3.139, 14.843], [7.744, 2.276, 18.82], [8.412, 5.796, 14.868]]}, "structure_after_r2SCAN": {"cell_angstrom": [10.5, 10.5, 30.0], "elements": "Si O O O O O Si Si Si O O Si O O O O Si O Si O O Si Si O O O Si O O Si O O Si Si O Si O Si O O Si Si Si O O O O O Si O O O O O O O O O Si O O O Si O Si O Si O O O Si O Hf Hf Hf O O O O O O O O O O O O Hf Hf Hf O O Hf Hf Hf O Hf Hf O Hf Hf O O O O O Hf O O O Hf Hf O Hf O O O Hf O Hf O O O O O O O O Hf O O O O O O Hf Hf Hf O Hf O O O O O W O O O O O O O O O P O O O O O W P O W O O P O O P W O O", "tags": "111000101110100101011000000101000111100011001001010100101011011010010101222211222112211111121122212121211122111121112212211112222212212122211122111111111111111111111111111111", "positions_angstrom": [[9.406, 6.178, 10.895], [9.0, 5.299, 9.611], [4.277, 8.773, 11.694], [1.648, 9.165, 5.39], [3.771, 7.743, 5.012], [7.476, 1.032, 5.653], [4.539, 2.337, 12.091], [8.667, 5.42, 8.066], [7.844, 4.918, 13.29], [5.915, 2.565, 11.355], [6.348, 4.55, 10.003], [5.131, 8.196, 5.799], [0.411, 6.092, 13.598], [7.151, 5.95, 7.946], [3.136, 3.356, 6.955], [4.405, 5.927, 11.231], [9.757, 3.975, 6.044], [8.884, 5.229, 12.104], [4.71, 3.02, 6.927], [0.475, 0.02, 12.428], [1.875, 4.083, 9.305], [0.182, 9.459, 6.006], [2.316, 7.725, 5.708], [6.136, 0.165, 7.675], [9.752, 8.157, 5.668], [8.655, 4.036, 7.232], [6.038, 0.501, 6.115], [4.353, 0.763, 12.445], [9.465, 2.635, 5.238], [2.019, 3.436, 10.801], [4.958, 1.707, 5.989], [1.26, 6.576, 5.289], [10.224, 6.617, 5.854], [3.64, 7.356, 11.212], [4.436, 3.171, 13.481], [6.116, 2.948, 9.768], [7.303, 9.123, 12.547], [5.891, 5.716, 6.957], [1.317, 1.88, 8.257], [0.708, 3.971, 6.761], [6.417, 0.252, 9.249], [5.992, 5.702, 11.118], [0.189, 0.71, 8.416], [9.818, 6.382, 7.425], [8.928, 7.721, 10.947], [0.458, 9.828, 7.582], [9.933, 0.17, 5.29], [7.146, 1.713, 9.464], [9.016, 1.282, 6.006], [4.941, 0.176, 9.963], [6.062, 6.858, 5.783], [0.058, 0.273, 9.959], [9.345, 1.273, 7.627], [4.539, 5.926, 7.849], [3.375, 7.627, 9.637], [2.402, 7.455, 7.318], [0.491, 6.278, 10.92], [9.585, 5.311, 5.115], [3.981, 10.274, 11.199], [1.869, 4.484, 12.002], [4.741, 8.423, 7.37], [6.515, 7.184, 10.723], [1.302, 5.997, 12.285], [5.104, 2.772, 8.472], [7.492, 8.456, 11.077], [5.697, 9.625, 5.292], [1.774, 3.389, 7.826], [3.488, 2.806, 10.966], [5.662, 4.224, 6.357], [2.448, 7.125, 12.253], [3.788, 7.325, 8.125], [7.307, 9.563, 9.893], [4.312, 3.96, 24.207], [7.812, 9.212, 24.226], [6.061, 1.295, 23.111], [7.812, 0.18, 22.833], [2.508, 7.054, 21.02], [0.932, 9.743, 20.146], [6.063, 7.918, 24.595], [4.312, 2.707, 22.623], [7.815, 7.962, 22.64], [5.868, 6.51, 14.963], [5.691, 6.603, 20.836], [6.059, 5.107, 24.64], [6.058, -0.139, 24.647], [6.17, 1.38, 20.967], [8.951, 4.015, 19.485], [7.18, 10.019, 14.324], [4.236, 7.855, 20.53], [0.055, 5.063, 15.244], [4.007, 6.826, 18.796], [4.312, 0.179, 22.825], [9.503, 3.03, 17.73], [0.851, 1.134, 20.375], [4.311, 9.214, 24.222], [0.811, 0.181, 22.826], [0.811, 3.961, 24.213], [2.38, 3.091, 17.884], [4.314, 7.959, 22.639], [7.778, 2.644, 20.514], [7.81, 3.959, 24.211], [1.965, 1.828, 13.998], [2.561, -0.136, 24.643], [4.656, -0.3, 17.403], [5.098, 1.928, 18.519], [2.515, 8.903, 17.804], [2.563, 6.55, 23.12], [9.558, 2.668, 24.586], [7.17, 9.858, 18.289], [3.778, 7.447, 16.044], [9.184, 6.118, 18.947], [0.692, 7.85, 20.504], [9.564, 7.92, 24.596], [5.442, 5.316, 19.091], [9.747, 6.499, 20.896], [2.693, 1.548, 21.011], [7.812, 5.435, 22.827], [9.561, 1.298, 23.115], [6.406, 1.024, 15.928], [9.563, 6.551, 23.121], [2.563, 5.108, 24.64], [3.97, 9.709, 19.703], [9.447, 1.47, 20.956], [5.957, 4.708, 17.259], [8.486, 1.087, 13.944], [2.563, 2.668, 24.578], [0.807, 2.708, 22.629], [9.562, -0.137, 24.647], [2.562, 1.297, 23.109], [7.811, 2.708, 22.626], [2.071, 4.543, 14.726], [9.561, 5.108, 24.641], [0.813, 5.432, 22.827], [2.804, 5.116, 17.336], [0.812, 7.958, 22.639], [7.244, 5.977, 16.498], [0.811, 9.215, 24.222], [6.062, 6.55, 23.119], [6.06, 2.666, 24.58], [4.489, 2.452, 20.521], [1.088, 6.783, 18.742], [3.464, 2.522, 16.283], [4.313, 5.433, 22.822], [2.562, 7.92, 24.593], [7.618, 3.333, 13.71], [6.252, 0.872, 17.671], [2.423, 0.076, 10.75], [5.452, 9.012, 14.892], [7.285, 6.182, 18.744], [10.031, 3.271, 14.147], [9.348, 8.312, 19.186], [9.193, 4.921, 17.094], [9.932, -0.191, 17.484], [6.44, 5.317, 12.621], [3.595, 3.848, 19.37], [0.982, 0.596, 11.202], [1.02, 2.175, 11.106], [2.614, 0.876, 18.374], [0.744, 3.552, 16.69], [6.128, 7.716, 16.981], [8.968, 7.266, 17.045], [2.412, 6.846, 17.372], [8.743, 2.504, 14.444], [1.116, 6.687, 16.161], [8.743, 9.072, 17.591], [8.583, 2.513, 15.971], [8.208, 9.243, 15.712], [3.393, 10.053, 18.3], [0.662, 2.456, 18.888], [6.085, 3.847, 20.347], [5.263, 7.716, 15.696], [2.972, 3.036, 14.622], [7.72, 1.892, 18.448], [8.391, 5.541, 14.7]]}, "run_times": ["melt and quench of 2 cells with the learned potential PET-MAD, 64 runs (174 atoms): 2,220 to 6,675 s each on 4 vCPUs (AMD EPYC, Intel Xeon).", "r²SCAN relaxation, 128 runs (174 atoms): 137 to 687 s each on 16 vCPUs (AMD EPYC, Intel Xeon).", "HSE06 single point, 4 runs (174 atoms): 412 to 804 s each on 16 vCPUs (AMD EPYC, Intel Xeon)."]}